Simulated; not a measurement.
{"formula": "LaVO4", "space_group": "P2_1/c", "property": "effective masses", "method": {"name": "r²SCAN without spin–orbit coupling or phonons, as the bare bands' conductivity masses, averaged over each edge's carriers at 300 K", "program": "The DFT code and BoltzTraP2 26.3.1"}, "notes": ["A carrier's mass is the harmonic mean over directions.", "The distance to the next band is the least at one k-point, among the states within 0.1 eV of the edge.", "Coordinates of k are in the reciprocal axes of the conventional cell.", "The remaining notes are on the crystal's structure and ground state.", "A real form can lie above another if it is made at high pressure or temperature. DFT can also misrank two forms, as r²SCAN puts rutile above anatase, and hcp Co above bcc.", "In our tests on thirteen oxides of pentavalent V, the gap in r²SCAN was from 13% narrower than the measured one to 30% wider, and more often wider."], "caution": "Some of these results are doubtful; see the notes after them.", "structure": {"cell": {"a": 6.723, "b": 7.29, "c": 8.399, "beta": 125.72}, "sites": [["La", "4e", 0.1756, 0.1564, 0.2781], ["V", "4e", 0.3137, 0.6649, 0.1988], ["O", "4e", 0.1115, 0.6562, 0.6141], ["O", "4e", 0.1815, 0.0016, 0.7541], ["O", "4e", 0.3424, 0.6054, 0.0181], ["O", "4e", 0.3911, 0.2203, 0.1184]], "relaxed_in": "r²SCAN", "starting_structure": "a measured one from the Crystallography Open Database"}, "values": {"electron_mass_mₑ": 6.2, "electron_masses_by_direction_mₑ": {"normal to the ab plane": 4.9, "along b": 5.0, "along a": 13}, "electron_density_of_states_mass_mₑ": 13, "effective_density_of_conduction_states_at_300_K_per_cm3": 1.2e+21, "conduction_bottom_at": "near k = (0.5, 0.37, 0)", "distance_to_the_next_conduction_band_eV": 0.0, "hole_mass_mₑ": 4.4, "hole_masses_by_direction_mₑ": {"along b": 3.0, "at 6° from the normal to the bc plane": 4.0, "at 6° from c": 9.6}, "hole_density_of_states_mass_mₑ": 4.2, "effective_density_of_valence_states_at_300_K_per_cm3": 2.2e+20, "valence_top_at": "zone-boundary point k = (0.5, 0, 0)", "distance_to_the_next_valence_band_eV": 0.05}, "ground_state": {"method": "r²SCAN", "program": "dft", "energy_above_hull_meV_per_atom": 10, "magnetic_order": "none"}, "notes_on_the_results": {"notes": ["The remaining notes are on the crystal's structure and ground state.", "The crystal lies 10 meV per atom above another structure of this formula, one from the Materials Project in space group I4_1/amd."], "on_the_method": {"known_error": "We have no test on bands as narrow as its electrons' and holes', whose masses depend strongly on the functional, and whose real carriers often hop as small polarons."}}, "run_times": {"this_property": ["r²SCAN single point with band energies, 6 runs (24 atoms, 36 k-points): from 15 s (bands at 28 k-points) to 61 s (bands at 320 k-points) on 16 vCPUs, summing to 4.2 min.", "r²SCAN single point with band energies (24 atoms, 36 k-points, bands at 1 k-point): 15 s on 4 vCPUs (AMD EPYC).", "BoltzTraP2, band interpolation and Boltzmann transport (24 atoms, 14 bands, 588 irreducible k-points): 22 s on 4 vCPUs (Intel Xeon).", "Together these used 70 vCPU-minutes."]}}